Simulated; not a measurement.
{"material": "amorphous In₅₀Ga₂₆Zn₁₅Sn₉ oxide", "family": "amorphous oxide semiconductors", "design": {"base": "In", "second": "Ga", "second_percent": 26, "third": "Zn", "third_percent": 15, "fourth": "Sn", "fourth_percent": 9}, "nominal_atomic_percent": {"Ga": 10.53, "In": 20.24, "O": 59.51, "Sn": 3.64, "Zn": 6.07}, "method": "One cell of this glass, which learned potentials quenched from the melt and DFT then relaxed. One cell's values scatter about the glass's. Springs kept the hot anions from pairing. So fast a quench leaves more disorder than a real glass has, and the composition may really crystallise or unmix. VASP then calculated the cells in r²SCAN+rVV10 at one k-point, without spin. A cell counts as relaxed if no force is over 0.15 eV/Å. A learned potential proposes how the ions follow a strain or a field, and directions in which it slides are pinned. That can leave one cell's modulus a fifth too high. The moduli are Voigt's averages, an upper bound. Neighbours are counted within 1.32 times the cation's usual distance to its three nearest anions, and their means are over the cations. The mean bond length averages each kind of bond's median. The formation energy is from the elements' crystals and molecules, whose runs had their own cutoff and k-meshes, with no correction. The electrons' responses are plain r²SCAN's. ε∞ is from our DFT code, by perturbation theory on a 3×3×3 mesh, with the cells as VASP had relaxed them. The ions' part of κ is VASP's, with Born charges from a finite field at one k-point. The spectrum is VASP's, of independent electrons on a 3×3×3 mesh, with the empty bands raised by HSE06's shift. Tauc's line is fitted where α is 30,000 to 200,000 per cm, and no gap is given where it ends well below the cells' lowest transitions. The index is at 633 nm, from our DFT code's ε∞, with that spectrum's dispersion.", "check_against_measurements": {"summary": "Against measurements on dense films and bulk glasses of oxides and oxynitrides, this method's mean error, and its root-mean-square error in a change, were: density 1% low and 5% (45 cases); Young's modulus 18% low and 21% (29 cases); index 1% high and 3% (34 cases); dielectric constant κ 3% low and 37% (76 cases); Tauc gap 13% low and 23% (31 cases, and 1 with no value). Over amorphous materials of all sorts, they were 1% high and 2% for 50 bond lengths, and 1% high and 13% for 53 coordination numbers. No formation energy or thermal conductivity was compared. Those cases had ε∞ from VASP's finite field at one k-point, so the index and κ with our DFT code's ε∞ haven't been compared with measurements.", "properties": {"density": {"bar": "met", "least_change_taken_as_resolved": "12%"}, "Young's modulus": {"bar": "missed, with an error in a change of 21% (23% among films), against a bar of 11% and 64% for predicting no change", "least_change_taken_as_resolved": "26%"}, "refractive index": {"bar": "missed, with an error in a change of 4.1% among films, against a bar of 3.5% and 19% for predicting no change", "least_change_taken_as_resolved": "7%"}, "dielectric constant κ": {"bar": "missed, with an error in a change of 37% (45% among films), against a bar of 15% and 90% for predicting no change", "least_change_taken_as_resolved": "57%"}, "mean bond length": {"bar": "missed, with an error in a change of 2.7% among films, against a bar of 2% and 22% for predicting no change", "least_change_taken_as_resolved": "4%"}, "mean coordination number": {"bar": "missed, with an error in a change of 13% (15% among films), against a bar of 10% and 69% for predicting no change", "least_change_taken_as_resolved": "17%"}}}, "atoms_in_the_cell": {"Ga": 10, "In": 20, "O": 59, "Sn": 4, "Zn": 6}, "density_g_per_cm3": 6.467, "youngs_modulus_gpa": 123.447, "mean_coordination": 5.375, "mean_bond_length_angstrom": 2.073, "formation_energy_ev_per_atom": -1.807, "static_dielectric_constant": 17.93, "refractive_index": 2.146, "bulk_modulus_gpa": 120.671, "shear_modulus_gpa": 46.426, "electronic_dielectric_constant": 4.35, "hse06_gap_between_levels_at_gamma_ev": 2.125, "failures": [], "structure_from_the_learned_potential": {"cubic_cell_side_angstrom": 10.749, "positions_angstrom": {"Ga": [[10.482, 8.285, 2.057], [9.834, 3.683, 7.976], [10.703, 0.505, 2.792], [4.451, 2.603, 6.61], [2.779, 0.336, 1.987], [2.707, 4.313, 4.483], [9.077, 7.506, 8.566], [3.817, 6.256, 6.872], [6.202, 4.786, 1.721], [4.296, 10.126, 4.758]], "In": [[9.164, 5.112, 0.225], [1.174, 9.84, 10.419], [8.66, 5.925, 3.649], [1.361, 6.169, 9.472], [7.74, 9.991, 3.777], [3.371, 1.423, 9.253], [1.734, 8.869, 6.949], [3.409, 6.861, 1.211], [9.724, 0.512, 7.891], [5.886, 7.315, 4.323], [6.979, 4.888, 6.853], [5.752, 10.583, 1.497], [4.674, 4.9, 9.499], [5.638, 2.305, 4.013], [6.501, 0.251, 7.172], [9.657, 8.835, 5.636], [10.044, 3.321, 4.959], [3.336, 3.433, 1.317], [6.776, 2.43, 9.617], [0.65, 5.978, 6.178]], "O": [[9.614, 6.596, 1.896], [9.778, 1.504, 1.531], [8.889, 9.457, 8.667], [0.119, 4.23, 1.02], [6.801, 6.263, 2.689], [7.433, 9.256, 1.692], [2.515, 9.896, 8.576], [2.782, 6.065, 5.214], [3.751, 2.891, 4.846], [5.592, 9.516, 8.404], [8.093, 7.738, 4.582], [9.846, 9.602, 3.357], [3.805, 4.425, 7.554], [4.893, 8.652, 0.617], [2.293, 7.965, 10.414], [1.418, 7.41, 2.359], [3.567, 8.677, 5.76], [5.742, 9.347, 3.879], [5.146, 0.734, 5.599], [4.424, 1.009, 2.48], [4.555, 7.007, 8.673], [8.129, 10.317, 5.857], [9.442, 3.287, 9.707], [2.748, 1.748, 7.129], [0.254, 1.539, 4.256], [2.471, 4.743, 2.717], [5.176, 1.693, 8.193], [7.551, 7.793, 10.109], [4.127, 7.246, 3.098], [1.309, 3.867, 5.638], [8.416, 3.788, 3.691], [0.319, 10.337, 6.52], [10.455, 2.248, 6.968], [6.152, 3.187, 5.933], [2.821, 5.261, 10.679], [7.574, 3.879, 0.882], [10.372, 7.637, 7.219], [0.579, 4.82, 8.037], [7.113, 1.127, 3.001], [0.022, 0.677, 9.752], [5.498, 6.254, 6.026], [4.644, 2.935, 10.475], [3.32, 10.697, 0.065], [2.168, 6.897, 7.613], [10.086, 9.001, 0.4], [2.838, 9.97, 3.639], [1.846, 2.809, 9.608], [7.897, 1.453, 8.117], [5.084, 3.71, 2.565], [7.02, 0.534, 10.685], [6.626, 4.386, 8.866], [1.886, 1.961, 1.51], [10.56, 5.442, 4.296], [0.857, 8.007, 5.108], [7.737, 6.811, 7.521], [10.066, 6.506, 9.77], [9.015, 4.475, 6.533], [1.13, 10.219, 1.775], [5.317, 5.906, 0.551]], "Sn": [[2.518, 7.908, 4.052], [4.015, 8.905, 9.548], [8.273, 9.659, 10.583], [0.303, 2.401, 0.126]], "Zn": [[8.291, 2.52, 2.216], [1.265, 1.315, 5.929], [6.368, 7.727, 8.37], [0.662, 5.422, 2.467], [1.942, 3.485, 7.652], [6.52, 7.507, 1.0]]}}, "structure_relaxed_by_dft": {"cubic_cell_side_angstrom": 10.725, "positions_angstrom": {"Ga": [[10.448, 8.262, 2.042], [9.793, 3.673, 7.949], [10.67, 0.483, 2.775], [4.452, 2.609, 6.601], [2.765, 0.336, 2.012], [2.706, 4.3, 4.453], [9.048, 7.506, 8.585], [3.807, 6.252, 6.841], [6.178, 4.751, 1.72], [4.28, 10.117, 4.759]], "In": [[9.126, 5.101, 0.227], [1.174, 9.809, 10.39], [8.632, 5.908, 3.65], [1.359, 6.151, 9.447], [7.715, 9.967, 3.772], [3.377, 1.404, 9.226], [1.722, 8.852, 6.953], [3.396, 6.829, 1.22], [9.714, 0.52, 7.867], [5.863, 7.307, 4.3], [6.976, 4.894, 6.827], [5.709, 10.538, 1.492], [4.676, 4.894, 9.467], [5.643, 2.299, 4.01], [6.503, 0.276, 7.178], [9.621, 8.809, 5.65], [10.017, 3.307, 4.932], [3.314, 3.426, 1.283], [6.779, 2.452, 9.628], [0.628, 5.958, 6.169]], "O": [[9.563, 6.579, 1.885], [9.741, 1.462, 1.488], [8.865, 9.463, 8.649], [0.102, 4.212, 1.025], [6.778, 6.234, 2.686], [7.414, 9.226, 1.688], [2.529, 9.89, 8.567], [2.764, 6.053, 5.19], [3.749, 2.88, 4.834], [5.592, 9.505, 8.401], [8.064, 7.726, 4.577], [9.813, 9.569, 3.353], [3.8, 4.411, 7.528], [4.885, 8.611, 0.628], [2.287, 7.942, 10.389], [1.41, 7.393, 2.351], [3.562, 8.642, 5.763], [5.716, 9.336, 3.855], [5.153, 0.74, 5.599], [4.417, 0.979, 2.534], [4.553, 6.993, 8.642], [8.105, 10.302, 5.854], [9.418, 3.278, 9.69], [2.746, 1.74, 7.12], [0.251, 1.539, 4.225], [2.484, 4.755, 2.684], [5.184, 1.709, 8.184], [7.544, 7.776, 10.069], [4.107, 7.248, 3.096], [1.307, 3.846, 5.614], [8.384, 3.77, 3.665], [0.326, 10.321, 6.495], [10.429, 2.246, 6.934], [6.161, 3.196, 5.913], [2.816, 5.247, 10.643], [7.543, 3.842, 0.852], [10.37, 7.64, 7.248], [0.572, 4.803, 8.022], [7.104, 1.119, 2.998], [0.064, 0.688, 9.709], [5.487, 6.232, 5.995], [4.661, 2.937, 10.452], [3.357, 10.683, 0.094], [2.164, 6.882, 7.598], [10.055, 8.988, 0.38], [2.78, 9.963, 3.675], [1.872, 2.811, 9.617], [7.899, 1.481, 8.122], [5.05, 3.679, 2.563], [6.982, 0.544, 10.671], [6.639, 4.403, 8.843], [1.866, 1.955, 1.535], [10.537, 5.425, 4.272], [0.827, 7.972, 5.106], [7.745, 6.808, 7.478], [10.052, 6.481, 9.765], [9.011, 4.495, 6.49], [1.129, 10.165, 1.76], [5.304, 5.883, 0.548]], "Sn": [[2.492, 7.891, 4.052], [4.018, 8.874, 9.536], [8.242, 9.658, 10.563], [0.304, 2.396, 0.125]], "Zn": [[8.27, 2.49, 2.188], [1.277, 1.317, 5.895], [6.356, 7.716, 8.305], [0.657, 5.407, 2.456], [1.928, 3.466, 7.631], [6.524, 7.472, 0.995]]}}, "run_times": ["r²SCAN response to a field in our DFT code, 4 runs (99 to 101 atoms): 27 to 30 s each on one H100."]}